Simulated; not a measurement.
{"formula": "Y6Sc2Al", "space_group": "P4_2/mnm", "property": "magnetic moments under pressure", "method": {"name": "r²SCAN, from cells of slightly less and more volume with the shape and atoms relaxed, at 0 K", "program": "dft", "known_error": "In our tests of r²SCAN on three strongly magnetic metals, the net moment's fall with pressure was within 12% of the measured one in two of them, but three times too small in YFe₂, and in 29 crystals whose d ln m/d ln V was 1 or more, another meta-GGA found no magnetic order in half, and typically differed by a factor of two in the rest."}, "notes": ["The remaining notes are on the crystal's structure and ground state.", "r²SCAN can give a metal moments that are too large, or that the real one lacks, and can choose the wrong order."], "caution": "Some of these results are doubtful; see the notes after them.", "values": {"log_moment_slope_with_log_volume": 0.5, "hydrostatic_bulk_modulus_GPa": 44.6}, "structure": {"cell": {"a": 9.998, "c": 5.309}, "sites": [["Y", "4f", 0.379, 0.379, 0], ["Y", "8i", 0.0385, 0.3109, 0], ["Sc", "4g", 0.2864, 0.7136, 0], ["Al", "2a", 0, 0, 0]], "relaxed_in": "r²SCAN", "starting_structure": "a calculated one from the Alexandria database"}, "ground_state": {"method": "r²SCAN", "program": "dft", "energy_above_hull_meV_per_atom": 87, "magnetic_order": "antiferromagnetic"}, "notes_on_the_results": {"notes": ["With 2% less and more volume (steps of 0.02 in ln V), and the shape and atoms relaxed, in the same magnetic order, the pressure changes by +0.92 and −0.86 GPa, which is a bulk modulus of 44.6 GPa. Each 1% of volume changes a by 0.36% and c by 0.29%.", "The integral of the spin density's size, which is 0.42 μB per atom, changes by −0.75% when squeezed and by +1.23% when stretched, so d ln m/d ln V is 0.50.", "Its elastic constants didn't settle whether the structure is mechanically stable, and these results are for it with its symmetry kept."]}, "run_times": {"this_property": ["r²SCAN relaxation in a fixed cell, 5 runs (18 atoms, 180 k-points, spin-polarised): from 53 s (2 steps) to 5.1 min (4 steps) on 16 vCPUs, summing to 12 min."]}}